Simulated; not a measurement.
{"formula": "LaYSc", "space_group": "P4/nmm", "property": "Bader charges", "method": {"name": "r²SCAN, with Bader's analysis of the density", "program": "our DFT code", "known_error": "In our tests on over 100 crystals, our DFT code's and VASP's mean charges of an element differed by 0.01 e in the median, and by about 0.3 e at most, in perchlorates, where our DFT code's match a calculation with all the electrons."}, "notes": ["A Bader charge is not an oxidation state: in a salt it's usually smaller, and in an alloy it also counts how the atoms share the space.", "Our own script averages the atoms' charges, and gives any maximum of the density on a bond between two like atoms of a non-metal or metalloid to those atoms.", "Electrons between the atoms, as in an electride, count as an atom's unless the density has a maximum there."], "caution": "The crystal's structure or ground state is in some doubt; see the notes after the results.", "values": {"mean_charges_e": {"La": 0.03, "Y": 0.43, "Sc": -0.46}, "mean_basin_volumes_Å3": {"La": 37.7, "Y": 29.6, "Sc": 29.8}}, "structure": {"origin_choice": 2, "cell": {"a": 3.781, "c": 13.575}, "sites": [["La", "2c", 0.25, 0.25, 0.0961], ["Y", "2c", 0.25, 0.25, 0.7121], ["Sc", "2c", 0.25, 0.25, 0.4424]], "relaxed_in": "r²SCAN", "starting_structure": "a calculated one from the Alexandria database"}, "ground_state": {"method": "r²SCAN", "program": "our DFT code", "energy_above_hull_meV_per_atom": 53, "magnetic_order": "antiferromagnetic", "kind_of_order_is_decided_in_this_method": false}, "notes_on_the_results": {"notes": ["The remaining notes are on the crystal's structure and ground state.", "The magnetic order is undecided, since the lowest states are too close to rank with confidence. DFT often gives a metal weak moments that the real one lacks, so this one's may not be real."]}, "run_times": {"this_property": ["Our DFT code, r²SCAN single point with Bader charges, 2 runs (12 atoms, 242 k-points, spin-polarised): 53 to 71 s each on 16 vCPUs (AMD EPYC)."]}}